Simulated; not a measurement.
{"formula": "NiIr3O6", "space_group": "P2/m", "property": "magnetic ground state among collinear orders", "method": {"name": "r²SCAN+U (U = 2.4 eV on Ni)", "program": "dft", "known_error": "On oxides and halides with a U in our tests, it told rightly whether a magnet has a net moment or is an antiferromagnet in 158 of 184, missed measured ordered moments by 0.3 μB on average, and gave an order to 10 of 11 that really have none. Its competing phases and elements may have used any of our builds. Put on one zero, their energies agreed within 0.13 meV per atom in nine of ten, but about one magnetic run in fifty ended in another state."}, "notes": ["The moments are spins alone, and a site's is that within a sphere whose radius is about 0.4 of its atom's shortest bond.", "A label such as Ir3 counts that element's sites, in the structure's order.", "The values with spin–orbit coupling rest on a further run, with no atom moved and the spins started along c. All the others leave it out.", "The polarisation is averaged over about 0.1 eV.", "Moments that are too large can reverse the polarisation's sign, as they do in iron.", "With a U, an order of the d orbitals can distort a crystal far more than it really does."], "caution": "Some of these results are doubtful; see the notes after them.", "values": {"magnetic_order": "ferromagnetic", "kind_of_order_is_decided_in_this_method": true, "net_moment_μB_per_formula_unit": 1.62, "magnetisation_T": 0.17, "site_moments_μB": {"Ni": 1.67, "Ir3": 0.04, "Ir1": -0.1, "Ir2": -0.08}, "spin_polarisation_at_fermi_level_percent": 54, "with_spin_orbit": {"sizes_of_spin_moments_μB": {"Ni": 1.68}, "net_spin_moment_μB_per_formula_unit": 1.7}, "without_it_on_the_same_k_points": {"sizes_of_spin_moments_μB": {"Ni": 1.67}, "net_spin_moment_μB_per_formula_unit": 1.55}, "list_of_orders_from_another_structure_or_filling": [{"order": "parallel spins", "energy_meV_per_magnetic_atom": 0}, {"order": "spins opposed in half of the Ni–Ni pairs at 3.12 Å and none at 6.15 Å", "energy_meV_per_magnetic_atom": 9.7}, {"order": "spins opposed in none of the Ni–Ni pairs at 3.12 Å and half at 6.15 Å", "energy_meV_per_magnetic_atom": 12.9}, {"order": "spins opposed in none of the Ni–Ni pairs at 3.12 Å and all at 6.15 Å", "energy_meV_per_magnetic_atom": 13.4}, {"order": "spins opposed in all of the Ni–Ni pairs at 3.12 Å and all at 6.15 Å", "energy_meV_per_magnetic_atom": 19.4}]}, "structure": {"cell": {"a": 6.062, "b": 3.107, "c": 6.201, "beta": 109.31}, "sites": [["Ni", "1a", 0, 0, 0], ["Ir", "1e", 0.5, 0.5, 0], ["Ir", "1f", 0, 0.5, 0.5], ["Ir", "1g", 0.5, 0, 0.5], ["O", "2m", 0.1887, 0, 0.4883], ["O", "2m", 0.4015, 0, 0.1622], ["O", "2n", 0.1338, 0.5, 0.8468]], "relaxed_in": "r²SCAN+U (U = 2.4 eV on Ni)", "starting_structure": "a calculated one from the Alexandria database"}, "ground_state": {"method": "r²SCAN+U", "program": "dft", "energy_above_hull_meV_per_atom": 148}, "notes_on_the_results": {"notes": ["By their coarse meshes of k-points, the list's energies can be several meV off.", "The runs in the list of orders had another structure, spin state or filling of the orbitals than the ground state, so their energies don't measure the coupling of its spins.", "The crystal's relaxation began in space group Cmmm with 10 atoms in the primitive cell, and didn't keep that symmetry.", "This is the lowest state found from 13 collinear starts. The list's distances and energies, per Ni, are from rougher runs with fewer k-points, on the structure to which parallel spins first relaxed. With the two compared states relaxed and with the full k-points, the best other state (spins opposed in none of the pairs at 3.12 Å and half at 6.15 Å) lies 12.7 meV per Ni higher. The list leaves out further states, from +16.9 up.", "Parallel spins gain 147 meV per Ni by a distortion that changes the crystal's symmetry, to which an opposed order led, and the comparison allows for that.", "The electrons with a U may settle in several states, and this is the lowest that a search found in this cell. The orbitals with a U have less symmetry than the starting structure, and the atoms were free to follow.", "The crystal comes out as a metal with its U, which suits insulators: a U favours moments, and an order of charges or orbitals that would open a gap can be missed.", "Spin–orbit coupling takes the ground state's density of states at the Fermi level from 0.32 to 0.38 per eV per atom."]}}